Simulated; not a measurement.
{"formula": "Ir5Zn2GaB2", "space_group": "P4/mbm", "property": "optical response and colour of a metal", "method": {"name": "r²SCAN", "program": "dft", "known_error": "In our tests on 21 metals, its reflectance near 633 nm missed the measured one by 4 percentage points in the median, but by 19 to 28 in copper, TiN and AuAl₂, and in an earlier test by 38 in VN."}, "notes": ["The spectrum is that of independent particles, without local fields or spin–orbit coupling. The free electrons' damping isn't calculated, but taken as 0.1 eV. The transitions between bands are smeared by 0.1 eV, and their lifetimes, which would smooth peaks and dips, are left out.", "A reflectance is a flat surface's at normal incidence, and the colour is that of its mirror reflection in daylight. They and ε are means over polarisations. The film is free-standing and has that mean ε, and the sunlight is AM1.5G. The sphere is far smaller than the wavelength, and a value for a range is a mean over photon energy.", "The lowest plasmon is taken as the first energy at which ε₁ rises through zero with an ε₂ under 2, or under 5 if that zero is sharp. The strongest peak of energy loss can lie far higher. Over 8 eV ε₁ often grazes zero, so the plasmon can be many eV wide, and another zero could have counted. Its energy hasn't been tested against measurement."], "values": {"unscreened_plasma_energy_of_free_electrons_eV": 4.6, "least_unscreened_plasma_energy_over_polarisations_eV": 3.74, "polarisation_of_plasmon_and_onset": "along c", "lowest_plasmon_eV": 22.22, "interband_onset_eV": null, "reflectance_percent": {"450 nm": 43, "550 nm": 44, "633 nm": 48, "650 nm": 49}, "permittivity_at_633_nm": {"ε1": 1.0, "ε2": 15}, "interband_ε2": {"0.5 eV": 42, "0.75 eV": 29, "1 eV": 27, "1.25 eV": 18, "1.5 eV": 17, "2 eV": 14, "3 eV": 13, "5 eV": 10}, "colour_CIELAB": {"L*": 72, "a*": 2, "b*": 1, "C*": 3}, "sunlight_absorbed_by_an_opaque_piece_percent": 46, "daylight_through_a_10_nm_film_percent": 31, "width_of_hyperbolic_range_eV": 0.0, "absorption_of_a_small_sphere_in_water_um2_per_um3": {"400 to 700 nm": 15, "700 to 1350 nm": 7.2}, "mean_interband_ε2_from_800_to_2500_nm": 25}, "structure": {"cell": {"a": 9.364, "c": 2.888}, "sites": [["Ir", "2c", 0, 0.5, 0.5], ["Ir", "8j", 0.0772, 0.2115, 0.5], ["Zn", "4g", 0.1757, 0.6757, 0], ["Ga", "2a", 0, 0, 0], ["B", "4g", 0.3731, 0.8731, 0]], "relaxed_in": "r²SCAN", "starting_structure": "a calculated one from the Alexandria database"}, "ground_state": {"method": "r²SCAN", "program": "dft", "energy_above_hull_meV_per_atom": 22, "magnetic_order": "none"}, "notes_on_the_results": {"notes": ["The free electrons' plasma energy is 4.60 eV (3.7 across c and 6.0 along c). The plasmon is given for light polarised along c, where the crystal conducts best. That polarisation's ε₁ first rises through zero at 1.66 eV, but with an ε₂ of 14 that is too damped to count as a plasmon. The lowest zero that is sharp, or has little loss, is the plasmon at 22.22 eV.", "Up to 8 eV, the mean ε₂ of the transitions between bands has a local peak of 13 at 4.7 eV. For light polarised along c, the ε₂ of the transitions between bands is already over 1 at 0.3 eV, the lowest energy that is looked at, so no onset is given. A clear window, in which it stays under 1 just above the plasmon, is looked for only where the plasmon lies under 5 eV.", "At 633 nm, by axis, ε is 1.8 + 16i across c and −0.41 + 13i along c.", "The absorption of a small sphere of it in water has no strong, clear peak between 0.5 and 5 eV, but rises to 47 μm² per μm³ by 5 eV. The sphere's plasmon needs ε₁ near −3.5 and a small ε₂.", "From 7.73 eV to 8 eV, the highest that is looked at, ε₁ is negative for one polarisation and positive for another, and that is the widest of several such stretches. But to count as hyperbolic it has to be larger in size than ε₂ in both, and no such range is 0.05 eV wide. Within that stretch it comes nearest at 7.78 eV, where ε is 0.43 + 8.1i across c and −0.59 + 10i along c."]}, "run_times": {"this_property": ["r²SCAN single point with independent-particle optics (20 atoms, 256 k-points, 261 bands, k·p interpolation between the k-points): 6.2 min on 4 vCPUs (Intel Xeon)."]}}